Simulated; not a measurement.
{"molecule": "AlMe(NCO)", "what": "The cross section and rate for the ionisation of (isocyanato)(methyl)aluminium by electrons, with its polarisability, in the gas", "formula": "C2H3AlNO", "ligands": {"Me": "methyl", "NCO": "isocyanato"}, "about": "Each species is calculated as one molecule in vacuum, in its lowest form found. Molecules are chosen to fill series, and some have never been made.", "series": ["The ions of MMe(NCO), in the gas", "The ions of Al(NCO)X, in the gas", "The ions of AlMeX, in the gas", "The ions of AlMeₙ(NCO), in the gas", "The ions of AlMe₂₋ₙ(NCO)ₙ, in the gas"], "method": {"structure": "The lowest form found of the neutral, a doublet, from starts that the learned potential OrbMol-v2 proposed. It was relaxed in ωB97X-D3(BJ), in PySCF.", "cross_section": "The binary-encounter-Bethe (BEB) model of Kim and Rudd (Phys. Rev. A 50, 3954), a formula with no fitted constant, on the binding and kinetic energies of Hartree–Fock orbitals from PySCF 2.15.1. Those are in def2-TZVP. The level with the largest share (97%) of the orbital that ωB97X-D3(BJ)'s ion lacks is moved to ωB97M-V's vertical ionisation energy, as is any that lies above that, and the others keep Hartree–Fock's energies, which are often too deep. The rates depend strongly on those levels, so they're rougher than the peak. It's the total over all the ions that a collision gives, but leaves out excitation followed by autoionisation. Orbitals of like energies are listed together. Atoms beyond Ne have that basis uncontracted, and SBKJC core potentials, after Huo and Kim (Chem. Phys. Lett. 319, 576). Ionisation from those cores is left out.", "on_G₀W₀'s_levels": "The same sum, on ωB97X-D3(BJ)'s orbitals in that basis, with their binding energies from PySCF's G₀W₀ (density-fitted, by analytic continuation), and with no level moved. Each estimates a band of the photoelectron spectrum, without spin–orbit coupling, though beyond about 20 eV a real band often breaks up into satellites. Levels that DFT puts deeper than 40 eV only keep DFT's energies, and are marked so. A level's make-up is Löwdin's, in the free atoms' orbitals. Each spin has levels of its own, which only roughly stand for the ion's multiplets.", "dipole_and_polarisability": "ωB97M-V without its VV10 term, in PySCF, with all electrons in x2c-TZVPPall and diffuse functions. The polarisability is the electronic part alone, from the dipole in small static fields."}, "checks_against_measurements": ["On 13 measured peak cross sections of main-group molecules (etchants, CO2 and halides of Si, Ga, Ge and Sn), BEB on Hartree–Fock's levels is off by a mean of 1.54 Å² (20.6%), and it misses the limits that were set beforehand (20% in values, 50% in their differences, and 85% of those with the right sign). Its mean signed error is -9.8%, and its largest is 3.71 Å². Its differences between related molecules are 38% off, and 10 of the 11 that are clearly not zero have the right sign. On those 13, BEB on G₀W₀'s levels is off by 22.7%, and misses the limits too. On 7 more (alcohols, oxides of nitrogen and C2H2), which are too few to judge, the two are off by 12.5% and 20.6%, or 16.1% and 19.5% with a rough value for SiMe4.", "The rates, and the cross sections away from the peak, aren't checked.", "On 240 measured photoelectron bands up to 20 eV, of 50 small closed-shell molecules with no metal (matched in order), G₀W₀ is off by a mean of 0.24 eV (1.6%) and at most 1.0 eV, which passes the limit of 3% that was set beforehand. On 58 measured first bands of closed shells, many with heavy atoms, G₀W₀ is off by a mean of 0.15 eV (1.3%) and at most 0.5 eV, which passes the limit of 3% that was set beforehand. Radicals' aren't checked.", "On 16 measured polarisabilities (of hydrides, halides, three metallocenes and OsO4), ωB97M-V is off by a mean of 0.31 Å³ (3.6%), which passes the limit of 6% that was set beforehand, as do its trends. It had no case like this one, so this counts as unchecked."], "vertical_ionisation_energy_eV": {"ωB97M-V": 7.6, "PBE0-D3(BJ)": 7.8, "r²SCAN-D4": 7.79, "B2GP-PLYP-D3(BJ)": 7.7, "CCSD(T)": 7.72}, "Hartree–Fock_orbitals_[binding_eV,kinetic_eV,electrons]": [[8.4, 17.4, 1, "moved to the ionisation energy"], [11.9, 30.8, 1], [12.0, 48.4, 2], [12.1, 41.7, 1], [12.3, 47.2, 1], [13.1, 23.9, 1], [15.1, 25.2, 4], [17.3, 46.3, 4], [19.0, 59.4, 2], [20.5, 57.0, 2], [25.3, 32.0, 2], [33.4, 59.2, 2], [39.5, 74.9, 2], [307.4, 435.9, 4], [423.5, 601.8, 2], [560.4, 794.4, 2]], "BEB_cross_section_Å²": {"8 eV": 0.0707, "10 eV": 0.438, "12 eV": 0.758, "15 eV": 1.72, "20 eV": 3.76, "30 eV": 6.87, "50 eV": 9.42, "70 eV": 9.99, "100 eV": 9.75, "200 eV": 7.8, "500 eV": 4.62, "1000 eV": 2.81}, "its_peak": {"eV": 75, "Å²": 10.0}, "BEB_rate_coefficient_for_Maxwellian_electrons_m³_per_s": {"kT = 2 eV": {"value": 5e-16, "with_the_methods'_highest_and_lowest_ionisation_energies": [4.4e-16, 5e-16]}, "kT = 3 eV": {"value": 2.9e-15, "with_the_methods'_highest_and_lowest_ionisation_energies": [2.7e-15, 2.9e-15]}, "kT = 5 eV": {"value": 1.5e-14, "with_the_methods'_highest_and_lowest_ionisation_energies": [1.5e-14, 1.5e-14]}, "kT = 10 eV": {"value": 7.2e-14, "with_the_methods'_highest_and_lowest_ionisation_energies": [7e-14, 7.2e-14]}}, "on_G₀W₀'s_levels": {"G₀W₀_levels_[binding_eV,kinetic_eV,electrons,make-up]": [[8.1, 19.2, 1, "37% Al 3p, 34% Al 3s"], [11.3, 51.0, 4, "55% N 2p, 38% O 2p"], [11.5, 25.0, 1, "65% C 2p"], [12.2, 25.3, 1, "61% C 2p"], [14.4, 25.7, 4, "59% C 2p, 37% H 1s"], [15.7, 45.8, 4, "41% O 2p, 38% C 2p"], [16.8, 65.0, 2, "57% O 2p"], [18.1, 51.8, 2, "45% N 2p"], [22.4, 32.8, 2, "52% C 2s, 38% H 1s"], [28.5, 60.8, 2, "45% N 2s, 27% C 2p"], [33.6, 76.1, 2, "55% O 2s"], [281.1, 435.3, 4, "99% C 1s", "DFT's"], [392.1, 601.2, 2, "99% N 1s", "DFT's"], [523.9, 793.7, 2, "100% O 1s", "DFT's"]], "BEB_cross_section_Å²": {"10 eV": 0.291, "12 eV": 0.698, "15 eV": 1.84, "20 eV": 4.27, "30 eV": 7.7, "50 eV": 10.5, "70 eV": 11.0, "100 eV": 10.7, "200 eV": 8.54, "500 eV": 5.04, "1000 eV": 3.06}, "its_peak": {"eV": 74, "Å²": 11.0}, "BEB_rate_coefficient_for_Maxwellian_electrons_m³_per_s": {"kT = 2 eV": 4.2e-16, "kT = 3 eV": 2.8e-15, "kT = 5 eV": 1.6e-14, "kT = 10 eV": 7.9e-14}, "agreement": "Its first level, at 8.07 eV, is 6% above ωB97M-V's vertical ionisation energy. Its peak is 10% above that on Hartree–Fock's levels, and its rate at kT = 3 eV is 3% below theirs."}, "in_ωB97M-V": {"dipole_moment_D": 2.86, "mean_polarisability_Å³": 10.9}, "atoms_in_ωB97X-D3(BJ)_Å": "Al 0.000 0.000 0.000; C 0.122 -0.284 -1.936; H -0.885 -0.244 -2.365; H 0.522 -1.287 -2.123; H 0.751 0.446 -2.447; O -2.142 -2.272 2.658; C -1.585 -1.724 1.789; N -1.025 -1.181 0.878", "run_times": ["ωB97X-D3(BJ) relaxations of a neutral species, with its vibrations, and its single points in four functionals and with spin–orbit coupling, and its ions at that structure, its Hartree–Fock orbitals and its dipole in small fields, in PySCF (8 atoms): 480 s on 4 vCPUs (AMD EPYC).", "ωB97X-D3(BJ) single points of a neutral and its cation, with the neutral's Hartree–Fock orbitals and G0W0 levels, in PySCF (8 atoms): 65 s on 4 vCPUs (Intel Xeon)."]}